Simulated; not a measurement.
{"formula": "Y3CoAl3Si2", "space_group": "P-62m", "property": "electric field gradients and quadrupole couplings", "method": {"name": "r²SCAN", "program": "dft", "known_error": "In our tests on 74 crystals, 83 quadrupole couplings of various elements lay typically 10% from the measured ones, and within 25% four times in five, though small ones can be far off."}, "notes": ["The gradients are for atoms at rest. Vzz is the tensor's principal value of largest size. A coupling is the size of eQVzz/h, for the isotope's tabulated quadrupole moment Q (Stone, IAEA, INDC(NDS)-0833, 2021)."], "caution": "Some of these results are doubtful; see the notes after them.", "structure": {"cell": {"a": 6.85, "c": 4.16}, "sites": [["Y", "3f", 0.405, 0, 0], ["Co", "1a", 0, 0, 0], ["Al", "3g", 0.7708, 0, 0.5], ["Si", "2d", "1/3", "2/3", 0.5]], "relaxed_in": "r²SCAN", "starting_structure": "a calculated one from the Open Quantum Materials Database"}, "values": {"sites": {"Y": {"Vzz_1e21_V_per_m2": 1.87, "asymmetry": 0.92}, "Co": {"Vzz_1e21_V_per_m2": 4.45, "asymmetry": 0.0, "isotope": "59Co", "quadrupole_coupling_size_MHz": 45.2, "highest_NQR_line_MHz": 9.68}, "Al": {"Vzz_1e21_V_per_m2": -2.41, "asymmetry": 0.17, "Vzz_axis": "along c", "isotope": "27Al", "quadrupole_coupling_size_MHz": 8.53, "highest_NQR_line_MHz": 2.54}, "Si": {"Vzz_1e21_V_per_m2": -3.52, "asymmetry": 0.0}}}, "ground_state": {"method": "r²SCAN", "program": "dft", "energy_above_hull_meV_per_atom": 0, "magnetic_order": "none"}, "notes_on_the_results": {"notes": ["By Löwdin's projections, Al's p orbital along the axis of Vzz holds 0.93 electrons, and the two across it 0.70 each on average. These counts move charge from anions to cations, so they compare only between sites with like neighbours, and to about 0.03 electron. In our tests such counts followed large changes of a gradient, but not always those of about 10%.", "At Y, Co and Si, a coarser mesh of k-points may change the gradient by up to a quarter, or by 0.04 × 10²¹ V/m² where it is small.", "Where the asymmetry is near 1, Vzz's sign and axis say little."]}, "run_times": {"this_property": ["r²SCAN single point with electric field gradients (9 atoms, 2,880 k-points): 12 s on 16 vCPUs (AMD EPYC).", "r²SCAN single point with electric field gradients (9 atoms, 1,500 k-points): 30 s on 4 vCPUs (AMD EPYC).", "r²SCAN single point (9 atoms, 768 k-points): 26 s on 4 vCPUs (AMD EPYC).", "Together these used 6.9 vCPU-minutes."]}}